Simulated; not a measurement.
{"formula": "Zn2MoO4(SeO3)", "space_group": "P2_1", "property": "relaxed structure and ground state", "method": {"name": "PBEsol", "program": "VASP 6.6.1", "in_general": "The crystal is relaxed with density functional theory in VASP, a plane-wave PAW code, using PBEsol, a GGA functional, with spin. DFT starts from a learned potential's guess (PET-MAD or PET-OMat) where that lies near the starting structure, and from the starting structure too where the guess goes far. A few collinear magnetic orders are tried wherever a moment survives, and the relaxation keeps the starting symmetry unless such an order lowers it. All this is at 0 K, for perfectly ordered crystals, without zero-point energy, spin–orbit coupling, a Hubbard U or long-range dispersion forces. VASP gives the energies, forces and stresses, and our own optimiser moves the atoms and the cell, with the stress corrected for the finite cutoff."}, "structure": {"cell": {"a": 5.133, "b": 8.373, "c": 7.219, "beta": 99.48}, "sites": [["Zn", "2a", 0.0331, 0, 0.2694], ["Zn", "2a", 0.4364, 0.1742, 0.9807], ["Mo", "2a", 0.4255, 0.6662, 0.4856], ["Se", "2a", 0.0334, 0.8743, 0.8821], ["O", "2a", 0.1676, 0.3415, 0.9492], ["O", "2a", 0.2066, 0.6964, 0.8804], ["O", "2a", 0.2141, 0.5175, 0.5502], ["O", "2a", 0.2542, 0.8478, 0.4485], ["O", "2a", 0.2565, 0.9777, 0.046], ["O", "2a", 0.2929, 0.188, 0.3331], ["O", "2a", 0.4799, 0.1086, 0.7294]], "relaxed_in": "PBEsol", "starting_structure": "a measured one from the Crystallography Open Database", "before_relaxation": {"space_group": "P2_1", "cell": {"a": 5.181, "b": 8.324, "c": 7.154, "beta": 98.41}, "sites": [["Zn", "2a", 0.0326, 0, 0.2727], ["Zn", "2a", 0.4387, 0.1808, 0.9939], ["Mo", "2a", 0.4259, 0.6681, 0.4849], ["Se", "2a", 0.0429, 0.8792, 0.8822], ["O", "2a", 0.1622, 0.3446, 0.9532], ["O", "2a", 0.2018, 0.6987, 0.8757], ["O", "2a", 0.2207, 0.5145, 0.5447], ["O", "2a", 0.2507, 0.8475, 0.4551], ["O", "2a", 0.2667, 0.9731, 0.0444], ["O", "2a", 0.304, 0.1872, 0.3297], ["O", "2a", 0.4735, 0.1173, 0.7305]]}}, "values": {"volume_Å3_per_atom": 13.91, "density_g_per_cm3": 4.53, "formation_energy_eV_per_atom": -1.52, "band_gap_eV": 3.66, "least_direct_gap_eV": 3.67, "magnetic_order": "none"}, "measured": ["Measured at 293 K: a = 5.181 Å, b = 8.324 Å, c = 7.154 Å and β = 98.41° (Nguyen et al., Inorganic Chemistry, 2011; COD 4325286). The relaxed volume is 0.3% larger. In the measured cell, the relaxed fractional coordinates put every atom within 0.11 Å of its measured place."], "notes_on_the_results": {"notes": ["Relaxed Zn₂MoO₄(SeO₃): space group P2_1, 22 atoms in the primitive cell, 13.91 Å³ per atom, 4.53 g/cm³", "Neighbours: Zn1 has 6 O at 1.97 to 2.22 Å [ZnO₆ octahedron, uneven bonds, angles 69 to 105°]. Zn2 has 5 O (4 at 1.94 to 1.98 and 1 at 2.76 Å) [1 more O at 3.01 Å]. Mo has 4 O at 1.75 to 1.79 Å [MoO₄ tetrahedron]. Se has 3 O at 1.74 Å [SeO₃ trigonal pyramid]. O1 and O5 have 1 Se at 1.74 Å and 2 Zn at 1.95 to 2.19 Å. O2 has 1 Se at 1.74 Å and 2 Zn at 1.95 and 2.22 Å. O3, O4 and O7 have 1 Mo at 1.75 to 1.77 Å and 1 Zn at 1.94 to 2.02 Å (Mo–O–Zn 136 to 149°). O6 has 1 Mo at 1.79 Å and 2 Zn at 2.07 and 2.76 Å. The shortest Zn–Mo distance is 3.34 Å and Zn–Zn 3.49 Å.", "Formation energy: −1.520 eV per atom, from hcp Zn (space group P6_3/mmc), bcc Mo (space group Im-3m), trigonal Se (space group P3_121) and O₂ molecules.", "Magnetism: no moments survive from a start with parallel spins.", "Band gap (PBEsol): 3.66 eV, indirect, from a point near k = (0, 0.22, 0) to Γ. At their nearest, the two edges' k-points lie 0.17 Å⁻¹ apart. The least direct gap is 3.67 eV, at Γ. Here k is in the reciprocal axes of the conventional cell."]}, "run_times": {"this_calculation": ["The learned potential PET-MAD, first guess at the structure, which DFT may not use (22 atoms): 18 s on 4 vCPUs (AMD EPYC).", "VASP, PBEsol single point, 2 runs (22 atoms): 62 s (20 k-points, spin-polarised, light settings) and 2.0 min (72 k-points) on 32 vCPUs.", "The learned potential PET-OMat, finite-difference Hessian to precondition DFT's relaxation (22 atoms): 11 s on 4 vCPUs (AMD EPYC).", "VASP, PBEsol relaxation (22 atoms, 20 k-points, 5 steps): 2.8 min on 32 vCPUs (AMD EPYC).", "VASP, PBEsol single point with band energies (22 atoms, 36 k-points, bands at 125 k-points): 5.0 min on 32 vCPUs (AMD EPYC).", "Together these used 5.8 vCPU-hours."]}}